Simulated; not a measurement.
{"formula": "YScTe3", "space_group": "P2_1/m", "property": "electric field gradients and quadrupole couplings", "method": {"name": "r²SCAN+rVV10", "program": "dft", "known_error": "In our tests on 74 crystals, 83 quadrupole couplings of various elements lay typically 10% from the measured ones, and within 25% four times in five, though small ones can be far off."}, "notes": ["The gradients are for atoms at rest. Vzz is the tensor's principal value of largest size. A coupling is the size of eQVzz/h, for the isotope's tabulated quadrupole moment Q (Stone, IAEA, INDC(NDS)-0833, 2021). A site's number counts its element's sites in the structure's order.", "Spin–orbit coupling is left out, which can move the gradients at and beside Te. In our tests it moved some heavy elements' by next to nothing, and Bi's in Bi₂Se₃ by over half.", "The remaining notes are on the crystal's structure and ground state.", "Without spin–orbit coupling, a narrow gap in r²SCAN+rVV10 of a compound of Sb, Te, Hg or Tl can be too wide as well as too narrow.", "With spin–orbit coupling a gap in r²SCAN+rVV10 is usually too narrow, so it needn't be nearer the real one than the gap without."], "caution": "Some of these results are doubtful; see the notes after them.", "values": {"sites": {"Y": {"Vzz_1e21_V_per_m2": -0.51, "asymmetry": 0.18}, "Sc": {"Vzz_1e21_V_per_m2": -0.7, "asymmetry": 0.2, "Vzz_axis": "at 69° to its shortest bond (to Te)", "isotope": "45Sc", "quadrupole_coupling_size_MHz": 3.71, "highest_NQR_line_MHz": 0.791}, "Te1": {"Vzz_1e21_V_per_m2": 3.57, "asymmetry": 0.47}, "Te2": {"Vzz_1e21_V_per_m2": -4.85, "asymmetry": 0.94}, "Te3": {"Vzz_1e21_V_per_m2": 5.67, "asymmetry": 0.66}}}, "structure": {"cell": {"a": 7.252, "b": 4.233, "c": 10.797, "beta": 101.26}, "sites": [["Y", "2e", 0.1396, 0.25, 0.1485], ["Sc", "2e", 0.2701, 0.25, 0.5111], ["Te", "2e", 0.5319, 0.25, 0.3365], ["Te", "2e", 0.7403, 0.25, 0.0103], ["Te", "2e", 0.9571, 0.25, 0.6504]], "relaxed_in": "r²SCAN+rVV10", "starting_structure": "a calculated one from the Alexandria database"}, "ground_state": {"method": "r²SCAN+rVV10", "program": "dft", "energy_above_hull_meV_per_atom": 42, "magnetic_order": "none"}, "notes_on_the_results": {"notes": ["Where the asymmetry is near 1, Vzz's sign and axis say little."]}, "run_times": {"this_property": ["r²SCAN+rVV10 single point with electric field gradients (10 atoms, 120 k-points): 12 s on 16 vCPUs (AMD EPYC)."]}}